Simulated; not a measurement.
{"formula": "CsLiSO4", "space_group": "Pnma", "property": "relaxed structure and ground state", "method": {"name": "optB88-vdW", "program": "VASP 6.6.1", "in_general": "The crystal is relaxed with density functional theory in VASP, a plane-wave PAW code, using optB88-vdW, a nonlocal van der Waals functional, with spin. DFT starts from a learned potential's guess (PET-MAD or PET-OMat) where that lies near the starting structure, and from the starting structure too where the guess goes far. A few collinear magnetic orders are tried wherever a moment survives, and the relaxation keeps the starting symmetry unless such an order lowers it. All this is at 0 K, for perfectly ordered crystals, without zero-point energy, spin–orbit coupling or a Hubbard U. VASP gives the energies, forces and stresses, and our own optimiser moves the atoms and the cell, with the stress corrected for the finite cutoff."}, "values": {"volume_Å3_per_atom": 16.05, "density_g_per_cm3": 3.49, "formation_energy_eV_per_atom": -2.039, "band_gap_eV": 5.41, "least_direct_gap_eV": 5.41, "magnetic_order": "none"}, "structure": {"cell": {"a": 8.567, "b": 5.461, "c": 9.606}, "sites": [["Cs", "4c", 0.0025, 0.25, 0.2199], ["Li", "4c", 0.318, 0.25, 0.9183], ["S", "4c", 0.2126, 0.25, 0.5791], ["O", "4c", 0.0394, 0.25, 0.5736], ["O", "4c", 0.266, 0.25, 0.7267], ["O", "8d", 0.2245, 0.5273, 0.0074]], "relaxed_in": "optB88-vdW", "starting_structure": "a measured one from the Crystallography Open Database", "before_relaxation": {"space_group": "Pnma", "cell": {"a": 8.82, "b": 5.456, "c": 9.456}, "sites": [["Cs", "4c", 0.0015, 0.25, 0.2157], ["Li", "4c", 0.331, 0.25, 0.916], ["S", "4c", 0.204, 0.25, 0.5831], ["O", "4c", 0.0412, 0.25, 0.594], ["O", "4c", 0.2632, 0.25, 0.726], ["O", "8d", 0.2391, 0.5325, 0.0101]]}}, "measured": ["Measured at an unlisted temperature: a = 8.820 Å, b = 5.456 Å and c = 9.456 Å (Doklady Akademii Nauk SSSR 247, 1384, 1979; COD 1530212). The relaxed volume is 1.2% smaller. In the measured cell, the relaxed fractional coordinates put every atom within 0.20 Å of its measured place. One S atom's 4 nearest O in the measured crystal lie at a mean of 1.45 Å, and in the relaxed one the same atoms lie at a mean of 1.49 Å. Either the calculation or the measurement may be at fault, since published coordinates are often much less sure than the cell."], "notes_on_the_results": {"notes": ["Relaxed CsLiSO₄: space group Pnma, 28 atoms in the primitive cell, 16.05 Å³ per atom, 3.49 g/cm³", "Neighbours: Cs has 11 O at 3.17 to 3.61 Å [4 more O at 3.82 to 3.85 Å]. Li has 4 O (1 at 1.89, 1 at 1.90 and 2 at 1.91 Å) [LiO₄ tetrahedron, angles 105 to 114°]. S has 4 O (1 at 1.48, 1 at 1.49 and 2 at 1.50 Å). O1 has 1 S at 1.48 Å, 1 Li at 1.90 Å and 3 Cs (2 at 3.39 and 1 at 3.41 Å). O2 has 1 S at 1.49 Å, 1 Li at 1.89 Å and 4 Cs (2 at 3.38 and 2 at 3.61 Å). O3 has 1 S at 1.50 Å, 1 Li at 1.91 Å and 2 Cs at 3.17 Å. The shortest Cs–Li distance is 3.67 Å and Cs–S 3.80 Å.", "DFT ends in this structure both from the starting structure and from a learned potential's guess.", "Formation energy: −2.039 eV per atom, from bcc Cs (space group Im-3m), bcc Li (space group Im-3m), orthorhombic S₈ (space group Fddd) and O₂ molecules.", "Magnetism: no moments survive from a start with parallel spins.", "Band gap (optB88-vdW): 5.41 eV, direct, at Γ."]}, "run_times": {"this_calculation": ["The learned potential PET-MAD, first guess at the structure, which DFT may not use (28 atoms): 19 s on 4 vCPUs (Intel Xeon).", "VASP, optB88-vdW single point, 3 runs (28 atoms): from 86 s (12 k-points, spin-polarised, light settings) to 2.6 min (54 k-points) on 32 vCPUs, summing to 5.8 min.", "The learned potential PET-OMat, finite-difference Hessian to precondition DFT's relaxation, 2 runs (28 atoms): 10 to 12 s each on 4 vCPUs (AMD EPYC).", "VASP, optB88-vdW relaxation, 2 runs (28 atoms, 12 k-points): 3.4 min (3 steps) and 5.0 min (5 steps) on 32 vCPUs.", "VASP, optB88-vdW single point with band energies (28 atoms, 24 k-points, bands at 39 k-points): 3.1 min on 32 vCPUs (Intel Xeon).", "Together these used 9.3 vCPU-hours."]}}